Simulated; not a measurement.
{"formula": "BaTh(PO4)2", "space_group": "C2/c", "property": "relaxed structure and formation energy", "method": {"name": "r²SCAN", "program": "our DFT code", "known_error": "On oxides and halides in our tests, it missed measured formation enthalpies by 0.07 eV per atom and volumes by 1% on average. Its competing phases and elements may have used one too. Put on one zero, their energies agreed within 0.13 meV per atom in nine of ten, but about one magnetic run in fifty ended in another state."}, "notes": ["A learned potential took the relaxation's first steps, and DFT finished it. No distortion of lower symmetry was looked for, except any that an order of spins or orbitals brings, so the crystal may be unstable against one.", "The values with spin–orbit coupling rest on a further run, with no atom moved. All the others leave it out. In our tests on ThN and ThTe, the coupling raised the formation energy by 0.01 eV per atom in our DFT code, but by 0.06 and 0.03 in VASP.", "The hull is built from a list of measured and predicted phases of these elements, in the same method. Most of those were relaxed by a learned potential and then loosely by DFT, which in a few left the potential's cell as it was.", "In our tests the cohesive energies of Th to Cm missed by up to 1 eV per atom.", "A label such as O1 counts that element's sites, in the structure's order.", "The formation energy is relative to bcc Ba, fcc Th, black P (measured enthalpies usually start from red P or else from white P, which lies higher) and O₂ molecules.", "Our list of phases has no other structure of this formula, so none was compared.", "Thorium has no stable isotope, so this crystal is radioactive.", "The gap in r²SCAN is typically 20 to 30% too narrow, by our tests.", "With spin–orbit coupling a gap in r²SCAN is usually too narrow, so it needn't be nearer the real one than the gap without."], "structure": {"cell": {"a": 12.769, "b": 5.453, "c": 9.544, "beta": 101.76}, "sites": [["Ba", "4c", 0.25, 0.25, 0], ["Th", "4e", 0, 0.1774, 0.25], ["P", "8f", 0.0919, 0.2654, 0.6089], ["O", "8f", 0.0267, 0.1905, 0.9116], ["O", "8f", 0.1112, 0.4819, 0.1801], ["O", "8f", 0.1274, 0.2775, 0.4641], ["O", "8f", 0.1537, 0.0603, 0.7034]], "relaxed_in": "r²SCAN", "before_relaxation": {"source": "a calculated one from the Materials Project", "space_group": "C2/c", "cell": {"a": 12.993, "b": 5.481, "c": 9.62, "beta": 101.79}, "sites": [["Ba", "4c", 0.25, 0.25, 0], ["Th", "4e", 0, 0.1762, 0.25], ["P", "8f", 0.0916, 0.2648, 0.6098], ["O", "8f", 0.0261, 0.1894, 0.9106], ["O", "8f", 0.1105, 0.4815, 0.1812], ["O", "8f", 0.127, 0.275, 0.4649], ["O", "8f", 0.1529, 0.0589, 0.7048]]}}, "values": {"formation_energy_eV_per_atom": -3.219, "energy_above_hull_meV_per_atom": 0, "cohesive_energy_eV_per_atom": 6.34, "band_gap_eV": 5.83, "gap_is_direct": false, "least_direct_gap_eV": 5.84, "density_g_per_cm3": 5.71, "volume_Å3_per_atom": 13.55, "magnetic_order": "none", "formation_energy_with_spin_orbit_eV_per_atom": -3.219, "band_gap_with_spin_orbit_eV": 5.73, "least_direct_gap_with_spin_orbit_eV": 5.73, "dimensions_of_bonding": 3, "is_polar": false, "nearest_neighbours_Å": {"P–O": 1.53, "Th–O": 2.37, "Ba–O": 2.82}, "neighbours": {"Ba": "12 O at 2.82 to 3.26 Å [2 more O at 3.52 Å]", "Th": "8 O at 2.37 to 2.51 Å [2 more O at 3.32 Å]", "P": "4 O (1 at 1.53, 2 at 1.54 and 1 at 1.55 Å)", "O1 and O2": "1 P at 1.53 to 1.54 Å, 1 Th at 2.37 to 2.51 Å and 1 Ba at 2.82 to 2.99 Å", "O3 and O4": "1 P at 1.54 to 1.55 Å, 1 Th at 2.40 to 2.47 Å and 2 Ba at 3.00 to 3.26 Å"}, "shortest_distances_of_other_pairs_Å": {"Ba–P": 3.61}, "lowest_mixture_of_other_formulas": [{"formula": "Ba2P2O7", "space_group": "Pnma", "share_of_atoms": 0.458, "formation_energy_eV_per_atom": -3.018, "structure_is_from": "the Materials Project"}, {"formula": "Th4(PO4)4(P2O7)", "space_group": "Pmc2_1", "share_of_atoms": 0.458, "formation_energy_eV_per_atom": -3.131, "structure_is_from": "the Materials Project"}, {"formula": "ThO2", "space_group": "Fm-3m", "share_of_atoms": 0.083, "formation_energy_eV_per_atom": -4.194, "structure_is_from": "the Materials Project"}], "energy_above_that_mixture_meV_per_atom": -51}, "notes_on_the_results": {"notes": ["Through its 12 O, Ba shares faces with 2 Th, edges with 2 Ba, 2 Th and 4 P, and corners with 4 Ba, 2 Th and 4 P. Through its 8 O, Th shares faces with 2 Ba, edges with 2 Ba and 2 P, and corners with 2 Ba and 4 P. Through its 4 O, P shares edges with 2 Ba and 1 Th, and corners with 2 Ba and 2 Th.", "The relaxed crystal is itself among the listed phases, one from the Materials Project, and the Materials Project or the COD lists a sample in its space group.", "No moments survive from a start with parallel spins.", "The band gap is indirect, from the zone-boundary point k = (1, 0, 0) to Γ. The least direct gap lies at the zone-boundary point k = (1, 0, 0). Here k is in the reciprocal axes of the conventional cell."]}, "run_times": {"relaxation_and_ground_state": ["Our DFT code, r²SCAN single point, 2 runs (24 atoms): 14 s (30 k-points, spin-polarised) and 16 s (24 k-points) on 4 vCPUs (AMD EPYC).", "Our DFT code, r²SCAN single point (24 atoms, 120 k-points): 13 s on 16 vCPUs (AMD EPYC).", "Our DFT code, r²SCAN relaxation (24 atoms, 30 k-points, 6 steps): 12 s on 16 vCPUs (AMD EPYC).", "Our DFT code, r²SCAN single point with band energies (24 atoms, 30 k-points, bands at 77 k-points): 15 s on 16 vCPUs (AMD EPYC).", "Our DFT code, r²SCAN single point with band energies (24 atoms, 30 k-points, bands at 10 k-points): 14 s on 4 vCPUs (AMD EPYC).", "Our DFT code, r²SCAN+SOC single point with band energies, 2 runs (24 atoms, 24 k-points): 17 s (bands at 10 k-points) and 31 s (with a search for the band edges over many further k-points) on 16 vCPUs (AMD EPYC).", "Together these used 26 vCPU-minutes."]}}